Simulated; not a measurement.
{"formula": "KTlSc2S4", "space_group": "P-6m2", "property": "electric field gradients and quadrupole couplings", "method": {"name": "r²SCAN", "program": "dft", "known_error": "In our tests on 74 crystals, 83 quadrupole couplings of various elements lay typically 10% from the measured ones, and within 25% four times in five, though small ones can be far off."}, "notes": ["The gradients are for atoms at rest. Vzz is the tensor's principal value of largest size. A coupling is the size of eQVzz/h, for the isotope's tabulated quadrupole moment Q (Stone, IAEA, INDC(NDS)-0833, 2021). A site's number counts its element's sites in the structure's order.", "Spin–orbit coupling is left out, which can move the gradients at and beside Tl. In our tests it moved some heavy elements' by next to nothing, and Bi's in Bi₂Se₃ by over half.", "We haven't compared a gradient at Tl with measurement, so the known error doesn't cover it.", "The remaining notes are on the crystal's structure and ground state.", "The gap in r²SCAN is typically 20 to 30% too narrow, by our tests.", "With spin–orbit coupling a gap in r²SCAN is usually too narrow, so it needn't be nearer the real one than the gap without."], "values": {"sites": {"K": {"Vzz_1e21_V_per_m2": -3.04, "asymmetry": 0.0, "isotope": "39K", "quadrupole_coupling_size_MHz": 4.44, "highest_NQR_line_MHz": 2.22}, "Tl": {"Vzz_1e21_V_per_m2": -9.79, "asymmetry": 0.0}, "Sc": {"Vzz_1e21_V_per_m2": 0.47, "asymmetry": 0.0, "Vzz_axis": "along c", "isotope": "45Sc", "quadrupole_coupling_size_MHz": 2.48, "highest_NQR_line_MHz": 0.532}, "S1": {"Vzz_1e21_V_per_m2": 1.09, "asymmetry": 0.0, "isotope": "33S", "quadrupole_coupling_size_MHz": 1.83, "highest_NQR_line_MHz": 0.916}, "S2": {"Vzz_1e21_V_per_m2": -0.37, "asymmetry": 0.0, "isotope": "33S", "quadrupole_coupling_size_MHz": 0.629, "highest_NQR_line_MHz": 0.315}}}, "structure": {"cell": {"a": 3.804, "c": 14.75}, "sites": [["K", "1a", 0, 0, 0], ["Tl", "1d", "1/3", "2/3", 0.5], ["Sc", "2i", "2/3", "1/3", 0.2473], ["S", "2g", 0, 0, 0.3426], ["S", "2h", "1/3", "2/3", 0.1517]], "relaxed_in": "r²SCAN", "starting_structure": "a calculated one from the Open Quantum Materials Database"}, "ground_state": {"method": "r²SCAN", "program": "dft", "energy_above_hull_meV_per_atom": 2, "magnetic_order": "none"}, "run_times": {"this_property": ["r²SCAN single point with electric field gradients (8 atoms, 300 k-points): 18 s on 4 vCPUs (Intel Xeon)."]}}